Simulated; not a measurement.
{"title": "Hydrogen abstraction by a radical, on θ-TaN(0001), with a full layer of NH in the places of the next N: first Ta(NMe₂)₅ binds at N–H and loses NMe₂ as HNMe₂; and in this step the radical N takes a hydrogen from the grafted group's NMe₂", "sort": "hydrogen abstraction by a radical", "process": "Steps of this sort occur in a plasma's half-cycle of atomic layer deposition. These molecules and this surface are one of many combinations that were calculated for comparison, and need not be a working process.", "equation": "N–Ta(NMe₂)₄* + N → N–Ta(NMe₂)₃(NMeCH₂)* + NH", "notation": "A star marks what is bound to the surface. The atoms before a grafted atom count the surface's hydrogens that its ligands have taken, and it may be bonded to more. NMe₂ is dimethylamido.", "surface": "θ-TaN(0001), with a full layer of NH in the places of the next N, carrying the product of N–H* + Ta(NMe₂)₅ → N–Ta(NMe₂)₄* + HNMe₂. Its Ta atom is bonded to one N of the face's own", "molecules": ["Ta(NMe₂)₅, pentakis(dimethylamido)tantalum (PDMAT)", "N, nitrogen atom"], "series": [{"series": "on θ-TaN(0001), with a full layer of NH in the places of the next N: first Ta(NMe₂)₅ binds at N–H and loses NMe₂ as HNMe₂; and in this step the radical R takes a hydrogen from the grafted group's NMe₂", "what_changes": "the radical R", "here": "N"}], "method": {"slab": "The slab was cut from the bulk crystal, with 7 atomic layers, and Ta outermost on both sides. The lowest 3 are held at the bulk's places. The cell has r²SCAN+rVV10's own lattice constants. θ-TaN has the structure of WC, and isn't the usual hexagonal phase, ε. Barrier films are mostly cubic or amorphous. The full, ordered layer is an idealised ending. For this record DFT relaxed all but the 36 held atoms of the slab's 144 (Ta₄₉C₈H₃₅N₅₂), in a periodic cell of 10.15 by 10.15 Å at 120° (0.89 nm²) that is 27.5 Å high.", "dft": "Plane-wave PAW DFT in our DFT code, with a cutoff of 510 eV (around which the plane waves fade out), a 3×3 mesh of k-points shifted from Γ by 0.5 and 0.5 of a step, Gaussian smearing of 0.2 eV and a dipole correction. Each gas is one molecule in a box, at the same cutoff. Structures were converged on r²SCAN+rVV10's own forces, to 0.03 eV/Å unless a doubt says otherwise, by our optimiser, in which a learned potential only chooses the next point. Each energy is then a single point with a search for lower electronic states, magnetic ones included. The values in rev-vdW-DF2 and RPBE are such single points on r²SCAN+rVV10's structures, and not those methods' own minima or saddles. RPBE has no dispersion term, so can put a state that dispersion binds, as it does a large adsorbed molecule, far too high.", "search": "The radical was set down by rule at the 2 most open sites, and the path was sought in DFT from there, with no wider search. Each saddle has a negative curvature in DFT, and was followed down on both sides. Another path, or another reaction altogether, may exist.", "zero_point_terms": "They are harmonic, from the vibrations of 6 atoms at and around the reacting bonds, with all the others held. Each is for r²SCAN+rVV10's own states, and needn't suit a method whose value is between others.", "warnings": "The optimiser's points go through the program's interface for dynamics, which can warn of a trajectory's energy whenever the search jumps to an unrelated structure. A real change of electronic state at a given structure shows against its single point, and is then listed as a doubt."}, "known_errors": ["This sort of step hasn't been checked against measurements. Where 17 of our saddles' energies from the gas were set against experiments, mostly for small molecules on silicon and metals, r²SCAN+rVV10 was off by 0.38 eV on average (70% of their mean size), and too low in 16. On the same structures the error was 0.30 eV (55%) in rev-vdW-DF2, 0.28 eV (51%) in RPBE.", "On our structures, mostly of non-metals, VASP's single points repeated 133 of r²SCAN+rVV10's barriers to 0.008 eV on average (1% of their mean size), and 159 reaction energies to 0.012 eV (1%). A finer k-mesh moved such values by under 0.01 eV on average (under 1%), and by 0.17 eV at most.", "Energies are electronic ones, extrapolated to no smearing, with no zero-point, thermal or entropy terms and no spin–orbit coupling. They hold for this slab and coverage, and the slab's size wasn't varied for this case."], "doubts": ["Some of these results are doubtful; see the notes after them."], "reacting_bonds": {"site_and_mechanism": "from a CH₃ bonded to one N", "bonds_to_form": ["N145–H131"], "bonds_to_break": ["C127–H131"]}, "outcome": "One saddle was found on the path. The path's largest rise is from the path's end to the products apart.", "values": [{"quantity": "barrier", "definition": "The energy of the saddle less that of the path's start.", "eV": {"r²SCAN+rVV10": 0.58, "rev-vdW-DF2": 0.62, "RPBE": 0.38}, "agreement": "The slab's 2 methods with dispersion span 0.04 eV, or 7% of r²SCAN+rVV10's value.", "zero_point_term_to_add_eV": {"r²SCAN+rVV10": -0.18}}, {"quantity": "saddle's energy from the gas", "definition": "The energy of the saddle less that of the reactants apart. It's negative where the saddle lies below the gas's level.", "eV": {"r²SCAN+rVV10": 0.33, "rev-vdW-DF2": 0.18, "RPBE": 0.34}, "agreement": "The slab's 2 methods with dispersion agree on the sign, and span 0.15 eV, or 45% of r²SCAN+rVV10's value. RPBE, without dispersion, has the same sign as r²SCAN+rVV10.", "zero_point_term_to_add_eV": {"r²SCAN+rVV10": -0.16}}, {"quantity": "reverse barrier", "definition": "The energy of the saddle less that of the path's end.", "eV": {"r²SCAN+rVV10": 1.04, "rev-vdW-DF2": 1.25, "RPBE": 1.04}, "agreement": "The slab's 2 methods with dispersion span 0.21 eV, or 20% of r²SCAN+rVV10's value.", "zero_point_term_to_add_eV": {"r²SCAN+rVV10": -0.12}}, {"quantity": "largest rise", "definition": "Each method's own largest rise from one state to a later one, between the reactants and the products, among the states that it calculated. In r²SCAN+rVV10 it's from the path's end to the products apart.", "eV": {"r²SCAN+rVV10": 0.86, "rev-vdW-DF2": 1.01, "RPBE": 0.5}, "agreement": "The slab's 2 methods with dispersion span 0.15 eV, or 17% of r²SCAN+rVV10's value.", "zero_point_term_to_add_eV": {"r²SCAN+rVV10": -0.11}}, {"quantity": "adsorption energy", "definition": "The energy of the path's start less that of the reactants apart. It's negative where the gas binds, before it reacts. That state is only where the aimed path led, and no other place was searched.", "eV": {"r²SCAN+rVV10": -0.25, "rev-vdW-DF2": -0.44, "RPBE": -0.04}, "agreement": "The slab's 2 methods with dispersion agree on the sign, and span 0.19 eV, or 76% of r²SCAN+rVV10's value. RPBE, without dispersion, has the same sign as r²SCAN+rVV10.", "zero_point_term_to_add_eV": {"r²SCAN+rVV10": 0.02}}, {"quantity": "reaction energy", "definition": "The energy of the products apart less that of the reactants apart. It's negative where the step releases energy. The surface after was relaxed from this path's end, and may not be in its lowest form.", "eV": {"r²SCAN+rVV10": 0.15, "rev-vdW-DF2": -0.06, "RPBE": -0.21}, "agreement": "The slab's 2 methods with dispersion disagree on the sign, and span 0.21 eV, or 140% of r²SCAN+rVV10's value. RPBE, without dispersion, has the opposite sign to r²SCAN+rVV10.", "zero_point_term_to_add_eV": {"r²SCAN+rVV10": -0.14}}, {"quantity": "reaction energy before anything leaves", "definition": "The energy of the path's end less that of the reactants apart.", "eV": {"r²SCAN+rVV10": -0.71, "rev-vdW-DF2": -1.07, "RPBE": -0.71}, "agreement": "The slab's 2 methods with dispersion agree on the sign, and span 0.36 eV, or 51% of r²SCAN+rVV10's value. RPBE, without dispersion, has the same sign as r²SCAN+rVV10.", "zero_point_term_to_add_eV": {"r²SCAN+rVV10": -0.04}}, {"quantity": "desorption energy of what leaves", "definition": "The energy of the products apart less that of the path's end. It includes the surface's relaxation afterwards, and no barrier to it was searched for.", "eV": {"r²SCAN+rVV10": 0.86, "rev-vdW-DF2": 1.01, "RPBE": 0.5}, "agreement": "The slab's 2 methods with dispersion agree on the sign, and span 0.15 eV, or 17% of r²SCAN+rVV10's value. RPBE, without dispersion, has the same sign as r²SCAN+rVV10.", "zero_point_term_to_add_eV": {"r²SCAN+rVV10": -0.11}}], "rate_constants": {"about": "log₁₀ of rates in s⁻¹ over one saddle at one site, by harmonic transition-state theory. Each takes its method's energies, and r²SCAN+rVV10's quantum vibrations of the atoms that the zero-point terms cover, with those under 50 cm⁻¹ raised to that. The spread is that of the methods with dispersion. It isn't the whole error, since tunnelling, other paths, anharmonic motion and the other atoms' entropy are left out. None is given where a barrier is too low for the theory, or from a molecule that the method binds by under 3kT. They haven't been checked against measurements, and aren't rates of growth or etching.", "tables": [{"of": "From the gas over the saddle. It's for a free site and an ideal gas at 1 Torr, and holds while adsorbed molecules mostly desorb again. None is given where they would mostly fill the site.", "rates": [{"celsius": 100, "log10_per_second": {"r²SCAN+rVV10": 2.3, "rev-vdW-DF2": 4.3, "RPBE": 2.2}, "spread_in_decades": 2.0}, {"celsius": 200, "log10_per_second": {"r²SCAN+rVV10": 2.8, "rev-vdW-DF2": 4.4, "RPBE": 2.8}, "spread_in_decades": 1.6}, {"celsius": 300, "log10_per_second": {"r²SCAN+rVV10": 3.2, "rev-vdW-DF2": 4.5, "RPBE": 3.2}, "spread_in_decades": 1.3}, {"celsius": 400, "log10_per_second": {"r²SCAN+rVV10": 3.5, "rev-vdW-DF2": 4.6, "RPBE": 3.4}, "spread_in_decades": 1.1}]}, {"of": "From the path's start over the saddle. The molecule can desorb instead, so this doesn't rank gases by how readily they react. Another stretch of the step rises by more than this barrier, so the whole step can be slower.", "rates": [{"celsius": 100, "log10_per_second": {"r²SCAN+rVV10": 7.1, "rev-vdW-DF2": 6.6, "RPBE": null}, "spread_in_decades": 0.5}, {"celsius": 200, "log10_per_second": {"r²SCAN+rVV10": 8.3, "rev-vdW-DF2": 7.9, "RPBE": null}, "spread_in_decades": 0.4}, {"celsius": 300, "log10_per_second": {"r²SCAN+rVV10": 9.1, "rev-vdW-DF2": 8.8, "RPBE": null}, "spread_in_decades": 0.3}, {"celsius": 400, "log10_per_second": {"r²SCAN+rVV10": 9.7, "rev-vdW-DF2": 9.4, "RPBE": null}, "spread_in_decades": 0.3}]}, {"of": "Backwards from the path's end over the saddle. The molecule can desorb instead, so this doesn't rank gases by how readily they react.", "rates": [{"celsius": 100, "log10_per_second": {"r²SCAN+rVV10": 0.5, "rev-vdW-DF2": -2.3, "RPBE": 0.5}, "spread_in_decades": 2.8}, {"celsius": 200, "log10_per_second": {"r²SCAN+rVV10": 3.1, "rev-vdW-DF2": 0.9, "RPBE": 3.1}, "spread_in_decades": 2.2}, {"celsius": 300, "log10_per_second": {"r²SCAN+rVV10": 4.8, "rev-vdW-DF2": 3.0, "RPBE": 4.8}, "spread_in_decades": 1.8}, {"celsius": 400, "log10_per_second": {"r²SCAN+rVV10": 6.1, "rev-vdW-DF2": 4.5, "RPBE": 6.0}, "spread_in_decades": 1.6}]}]}, "notes": ["A separate search over sites and conformers found no product of this equation alone that lies more than 0.05 eV below this path's.", "rev-vdW-DF2's values are less sure, since the program warned of the surface after the step (unconfirmed state).", "In rev-vdW-DF2 the atoms' moments differ much from r²SCAN+rVV10's in the surface before the step, the path's start, the saddle, the path's end and the surface after the step.", "RPBE's values are less sure, since the program warned of the surface after the step (unconfirmed state).", "In RPBE the atoms' moments differ much from r²SCAN+rVV10's in the surface before the step, the path's start, the saddle, the path's end and the surface after the step."], "states": {"about": "All of these are r²SCAN+rVV10's, unless a key names another method. An atom's number is its place in the cell, and a bonded neighbour is any atom within about 1.3 times the sum of the covalent radii, which at a saddle can be a mere contact. Energies count from the surface before the step, with any arriving gas far away. An imaginary wavenumber is from DFT's curvature along a direction that the optimiser's model gave, so its size is a lower limit. Stiff vibrations are the harmonic ones above 1300 cm⁻¹, of the atoms around the reacting bonds alone. Atoms' moments are Hirshfeld's. Where a molecule has no bound empty level, its LUMO is a state of its box. The dipole is the whole cell's, and is positive where its positive end is on top.", "in_order": [{"state": "the surface before the step", "is": "a minimum", "lengths_Å": {"C127–H131": 1.1}, "stiff_vibrations_per_cm": [1433, 1480, 1492, 2948, 2989, 3090], "bonded_neighbours_Å": {"C127": "H130 1.09, H131 1.10, H132 1.10, N128 1.45", "H131": "C127 1.10"}, "bader_charges_e": {"C127": 0.36, "H131": -0.01}, "moments_muB": {"cell": -0.51, "C127": 0.0, "H131": 0.0}, "work_function_eV": 3.3, "dipole_e_Å": 0.95}, {"state": "the arriving gas", "is": "an atom of N", "bonded_neighbours_Å": {"N145": "none"}, "bader_charges_e": {"N145": 0.0}, "moments_muB": {"molecule": 3.0, "N145": 3.0}}, {"state": "the path's start", "is": "a minimum", "energy_eV": -0.25, "lengths_Å": {"N145–H131": 3.79, "C127–H131": 1.1}, "stiff_vibrations_per_cm": [1433, 1481, 1492, 2950, 2996, 3093], "bonded_neighbours_Å": {"C127": "H130 1.09, H131 1.10, H132 1.10, N128 1.45", "H131": "C127 1.10", "N145": "none"}, "bader_charges_e": {"C127": 0.36, "H131": 0.0, "N145": -0.21}, "moments_muB": {"cell": 2.61, "C127": 0.0, "H131": 0.0, "N145": 2.53}, "work_function_eV": 3.56, "dipole_e_Å": 0.83}, {"state": "the saddle", "is": "a saddle", "energy_eV": 0.33, "lengths_Å": {"N145–H131": 1.28, "C127–H131": 1.39}, "angles_deg": {"C127–H131–N145": 178}, "imaginary_wavenumber_per_cm": 1425, "stiff_vibrations_per_cm": [1458, 2977, 3139], "bonded_neighbours_Å": {"C127": "H130 1.09, H132 1.10, H131 1.39, N128 1.40", "H131": "N145 1.28, C127 1.39", "N145": "H131 1.28"}, "bader_charges_e": {"C127": 0.32, "H131": 0.27, "N145": -0.32}, "moments_muB": {"cell": 2.52, "C127": 0.3, "H131": 0.09, "N145": 2.23}, "work_function_eV": 3.71, "dipole_e_Å": 0.75}, {"state": "the path's end", "is": "a minimum", "energy_eV": -0.71, "lengths_Å": {"N145–H131": 1.03, "C127–H131": 4.28}, "stiff_vibrations_per_cm": [1423, 1576, 3088, 3216, 3295], "bonded_neighbours_Å": {"C127": "H130 1.08, H132 1.09, N128 1.29", "H131": "N145 1.03", "N145": "H131 1.03"}, "bader_charges_e": {"C127": 0.67, "H131": 0.27, "N145": -0.84}, "moments_muB": {"cell": 0.66, "C127": -0.08, "H131": 0.05, "N145": 1.0}, "work_function_eV": 2.83, "dipole_e_Å": 1.18}, {"state": "the surface after the step", "is": "a minimum", "stiff_vibrations_per_cm": [1517, 3107, 3235], "bonded_neighbours_Å": {"C127": "H130 1.08, H132 1.09, N128 1.32"}, "bader_charges_e": {"C127": 0.53}, "moments_muB": {"cell": 0.11, "C127": 0.31}, "work_function_eV": 2.84, "cell's_moment_by_method_muB": {"r²SCAN+rVV10": 0.1, "rev-vdW-DF2": 0.6, "RPBE": 0.6}, "dipole_e_Å": 1.18}, {"state": "the leaving gas", "is": "a molecule of NH", "lengths_Å": {"N145–H131": 1.04}, "stiff_vibrations_per_cm": [3263], "bonded_neighbours_Å": {"H131": "N145 1.04", "N145": "H131 1.04"}, "bader_charges_e": {"H131": 0.32, "N145": -0.32}, "moments_muB": {"molecule": 2.0, "N145": 1.89, "H131": 0.11}, "homo_lumo_gap_eV": {"r²SCAN+rVV10": 5.11}}]}, "structures": {"about": "Positions in Å of the reacting groups and the atoms that hold them, with the vacuum along +z. The slab is periodic in its plane, so two bonded atoms may be printed a cell apart. The minima and saddles are r²SCAN+rVV10's.", "the path's start": "C127 -0.55 4.61 20.41; N128 -0.67 4.42 18.98; H130 -0.66 5.66 20.69; H131 0.44 4.28 20.75; H132 -1.30 4.02 20.96; N145 3.29 2.74 18.79", "the saddle": "C127 -0.41 4.62 20.38; N128 -0.60 4.41 19.01; H130 -0.62 5.62 20.73; H131 0.94 4.46 20.65; H132 -0.79 3.82 21.03; N145 2.18 4.27 20.90", "the path's end": "C127 -0.44 4.58 20.48; N128 -0.61 4.36 19.22; H130 -0.70 5.55 20.90; H131 3.33 2.80 19.49; H132 0.01 3.83 21.12; N145 2.86 3.07 18.60"}, "notes_on_the_results": {"doubts": ["Unlike its description, what leaves is an anion at the path's end, with an electron from the metal. Its desorption energy, and so the largest rise, includes giving that back.", "The program warned of the electronic state or energy of the surface before the step (unconfirmed state).", "The program warned of the electronic state or energy of the surface after the step (unconfirmed state)."]}, "run_times": ["search for the lowest product with the learned potential PET-MAD and D3(BJ), 2 runs (145 to 154 atoms): 766 to 1,194 s each on 16 vCPUs (AMD EPYC, Intel Xeon).", "first guesses at the step's saddles with the learned potential PET-MAD and D3(BJ) (154 atoms): 645 s on 16 vCPUs (Intel Xeon).", "relaxations with a learned potential, and not DFT (144 atoms): 62 s on one shared H100.", "checks of the proposed structures with the learned potential PET-MAD and D3(BJ) (154 atoms): 70 s on 8 vCPUs (Intel Xeon).", "r²SCAN+rVV10 relaxation in our DFT code, with the learned potential PET-MAD choosing the steps (108 atoms): 159 s on 16 vCPUs (AMD EPYC).", "r²SCAN+rVV10 single point in our DFT code, with a search for lower electronic states (108 atoms): 7,406 s on 16 vCPUs (AMD EPYC).", "r²SCAN+rVV10 relaxation of a molecule in our DFT code, with the learned potential PET-MAD choosing the steps (46 atoms): 51 s on 16 vCPUs (AMD EPYC).", "r²SCAN+rVV10 single point of a molecule in our DFT code, with a search for lower electronic states (46 atoms): 48 s on 16 vCPUs (AMD EPYC).", "r²SCAN+rVV10 relaxation in our DFT code, with the learned potential PET-MAD choosing the steps, 9 runs (143 to 144 atoms): 2,650 to 11,972 s each on 32 vCPUs (AMD EPYC, Intel Xeon).", "r²SCAN+rVV10 single point in our DFT code, with a search for lower electronic states, 12 runs (143 to 145 atoms): 1,895 to 13,201 s each on 32 vCPUs (AMD EPYC, Intel Xeon).", "r²SCAN+rVV10 relaxation of a molecule in our DFT code, with the learned potential PET-MAD choosing the steps, 2 runs (1 to 2 atoms): 21 to 35 s each on 8 vCPUs (AMD EPYC).", "r²SCAN+rVV10 single point of a molecule in our DFT code, with a search for lower electronic states, 2 runs (1 to 2 atoms): 23 to 24 s each on 8 vCPUs (AMD EPYC).", "r²SCAN+rVV10 search for saddles and their ends in our DFT code, with the learned potential PET-MAD choosing the steps (145 atoms): 14,999 s on 32 vCPUs (AMD EPYC).", "rev-vdW-DF2 single point of a molecule in our DFT code, with a search for lower electronic states, 2 runs (1 to 2 atoms): 19 to 23 s each on 8 vCPUs (AMD EPYC, AMD EPYC 9755).", "RPBE single point of a molecule in our DFT code, with a search for lower electronic states, 2 runs (1 to 2 atoms): 10 to 12 s each on 8 vCPUs (AMD EPYC, AMD EPYC 9755).", "rev-vdW-DF2 single point in our DFT code, with a search for lower electronic states (144 atoms): 440 s on 32 vCPUs (AMD EPYC).", "RPBE single point in our DFT code, with a search for lower electronic states (144 atoms): 476 s on 32 vCPUs (AMD EPYC).", "rev-vdW-DF2 single points on 4 structures in our DFT code, with a search for lower electronic states (145 atoms): 2,538 s on 32 vCPUs (Intel Xeon).", "RPBE single points on 4 structures in our DFT code, with a search for lower electronic states (145 atoms): 2,388 s on 32 vCPUs (AMD EPYC).", "r²SCAN+rVV10 force constants by finite differences in our DFT code, 5 runs (143 to 145 atoms): 4,125 to 4,573 s each on 32 vCPUs (Intel Xeon).", "r²SCAN+rVV10 force constants by finite differences in our DFT code, 2 runs (1 to 2 atoms): 25 to 85 s each on 8 vCPUs (AMD EPYC, AMD EPYC 9755)."]}